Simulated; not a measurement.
{"about": "The threshold displacement energy is the least kinetic energy that one atom of a crystal has to be given for a defect to be left behind. It decides which ions and electrons damage the crystal in plasma etching, ion implantation and electron microscopy, and it depends strongly on the direction of the kick.", "case": "B, bonded to 3 N, in BN (hexagonal BN structure), kicked in one direction (about 3° off [1 0 −1 0], 59° from pointing at a bonded neighbour)", "series": ["Displacing B, bonded to 3 N, in BN (hexagonal BN structure), as the kick's direction (indexed in hexagonal axes) changes", "Displacing an atom A, bonded to 3 X, in crystals AX of the hexagonal BN structure, with the kick's direction fixed (about 3° off [1 0 −1 0], 59° from pointing at a bonded neighbour), as the crystal changes"], "method": "Born–Oppenheimer molecular dynamics in r²SCAN, in VASP (plane waves to 400 eV, the PAW files B_GW, N_GW_new, the Γ point alone, no spin, and Gaussian smearing of 0.1 eV), in a cell of 192 atoms at the lattice constants of r²SCAN+rVV10. One atom of the relaxed crystal is given the kick, and our own velocity Verlet integrator moves the atoms on VASP's forces. Friction on the half of the atoms that lie farthest from the kick stands in for the rest of the crystal. A trajectory ends once every atom is back on a site of its own element, though not necessarily its first one, or once the damage has stopped changing. What is left is then relaxed, and counts as damage if an atom is still out of place and the cell lies over 0.5 eV above the perfect one. The kick is raised in strides of 20%, or more while no atom gets far, and the first stride that leaves damage is halved. Where an atom first went over 1.8 bonds and came back, at under two thirds of the threshold, the kicks 9.5% on either side are tried too. This is the bulk crystal, in which the next layer stops an atom that would leave a monolayer.", "limits": "The nuclei are classical and start at rest, with no thermal or zero-point motion, which would blur the threshold. The electrons stay in their lowest state without spin, so excited states and doping play no part. The cell as a whole is neutral, though a vacancy and an interstitial in it can take opposite charges. Damage counts as lasting if it's still there at the end, however small the barrier to its healing, so much of it may not survive at room temperature. A stronger kick doesn't always leave more damage, and a narrow window of damage can be missed between the kicks that were tried, or below them.", "tests_of_the_method": "The cell's size, the friction and the rules for ending a trajectory were tested without DFT, on 180 thresholds in eight classical models of Si, diamond, SiC, GaN, CdTe, quartz and MgO, against longer runs in cells of about 4,000 atoms with no friction, and with the damage relaxed in both. Of the thresholds for any damage, 60% were the same and 86% within 20%, but 8% differed by over a factor of 1.5, and those for a vacancy and an interstitial did about as well. In the same models a search in steps of 9.5% found a lower window of damage in a tenth of the cases, a median 30% lower. The PAW files' errors at short range are from two free atoms' energy in r²SCAN, in VASP at 400 eV, less that with all electrons, in PySCF. Of 24 relaxed vacancy–interstitial pairs that were drawn at random (in Al2O3, AlN, GaAs, Ge, MgO, Si3N4, SiC, SiGe, SiO2), and run for 0.5 ps at about 250 K, 24 lasted. ", "lab_check": "In crystals of this sort these thresholds haven't been checked against measurements. In oxides, the same method's least thresholds for O came out 60% and 72% under two measured ones.", "crystal_in_r²SCAN": {"name": "BN (hexagonal BN structure)", "axes_in_which_directions_are_indexed_Å": {"a": [2.498, 0.0, 0.0], "b": [-1.249, 2.164, 0.0], "c": [0.0, 0.0, 6.498]}, "volume_per_atom_Å³": 8.78, "masses_Da": {"B": 10.81, "N": 14.01}, "shortest_distance_between_the_supercell's_images_Å": 13.0, "the_struck_atom's_bonds_Å": {"N": [1.44, 1.44, 1.44]}, "note": "The cell, and so its axes and volume, are r²SCAN+rVV10's.", "the_struck_atom's_Bader_charge": 2.22, "mean_Bader_charges": {"B": 2.21, "N": -2.22}}, "direction": {"name": "about 3° off [1 0 −1 0], 59° from pointing at a bonded neighbour", "unit_vector": [0.875, 0.482, 0.048], "atoms_near_its_line": [{"element": "N", "ahead_Å": 0.69, "aside_Å": 1.26}, {"element": "N", "ahead_Å": 0.75, "aside_Å": 1.23}, {"element": "B", "ahead_Å": 2.14, "aside_Å": 1.3}, {"element": "B", "ahead_Å": 2.19, "aside_Å": 1.21}, {"element": "N", "ahead_Å": 2.88, "aside_Å": 0.15}, {"element": "B", "ahead_Å": 4.32, "aside_Å": 0.23}]}, "threshold_displacement_energy_in_r²SCAN": {"for_any_lasting_damage": {"eV": 64.5, "between_eV": [61.6, 67.5]}, "for_a_vacancy_and_an_interstitial": {"eV": 64.5, "between_eV": [61.6, 67.5]}, "about": "Each is the middle of the two kicks that it lies between. The second needs an empty site: one that is left over when as many sites as possible are each given an atom of their own, within 0.8 of their shortest bond, or 0.65 for an atom of another element that has a nearer site. The second is usually sought up to three times the first, or 153 eV. The first also counts switched bonds and swapped atoms, if they cost over 0.5 eV. Either counts damage among any of the crystal's elements, and not only the struck one."}, "kicks_tried_in_r²SCAN": [{"kick_eV": 11.9, "outcome": "no damage: the crystal healed", "farthest_move_of_the_struck_atom_Å": 1.44, "most_kinetic_energy_of_another_atom_eV": 2.2, "fs": 69, "steps": 44, "drift_in_energy_as_percent_of_the_kick": 0.5}, {"kick_eV": 14.3, "outcome": "no damage: the crystal healed", "farthest_move_of_the_struck_atom_Å": 1.58, "most_kinetic_energy_of_another_atom_eV": 1.9, "fs": 57, "steps": 41, "drift_in_energy_as_percent_of_the_kick": 0.2}, {"kick_eV": 17.2, "outcome": "no damage: the crystal healed", "farthest_move_of_the_struck_atom_Å": 1.7, "most_kinetic_energy_of_another_atom_eV": 1.7, "fs": 55, "steps": 42, "drift_in_energy_as_percent_of_the_kick": -0.1}, {"kick_eV": 20.6, "outcome": "no damage: the crystal healed", "farthest_move_of_the_struck_atom_Å": 1.79, "most_kinetic_energy_of_another_atom_eV": 2.1, "fs": 55, "steps": 44, "drift_in_energy_as_percent_of_the_kick": -0.2}, {"kick_eV": 24.8, "outcome": "no damage: the crystal healed", "farthest_move_of_the_struck_atom_Å": 1.88, "most_kinetic_energy_of_another_atom_eV": 3.9, "fs": 49, "steps": 42, "drift_in_energy_as_percent_of_the_kick": -0.3}, {"kick_eV": 29.7, "outcome": "no damage: the crystal healed", "farthest_move_of_the_struck_atom_Å": 1.96, "most_kinetic_energy_of_another_atom_eV": 6.4, "fs": 52, "steps": 46, "drift_in_energy_as_percent_of_the_kick": -0.2}, {"kick_eV": 35.7, "outcome": "no damage: the crystal healed", "farthest_move_of_the_struck_atom_Å": 2.02, "most_kinetic_energy_of_another_atom_eV": 9.8, "fs": 55, "steps": 51, "drift_in_energy_as_percent_of_the_kick": -0.6}, {"kick_eV": 42.8, "outcome": "no damage: the crystal healed", "farthest_move_of_the_struck_atom_Å": 2.09, "most_kinetic_energy_of_another_atom_eV": 14.7, "fs": 101, "steps": 80, "drift_in_energy_as_percent_of_the_kick": -0.4}, {"kick_eV": 51.4, "outcome": "no damage: the crystal healed", "farthest_move_of_the_struck_atom_Å": 2.15, "most_kinetic_energy_of_another_atom_eV": 20.3, "fs": 135, "steps": 102, "drift_in_energy_as_percent_of_the_kick": -0.1}, {"kick_eV": 61.6, "outcome": "no damage: the crystal healed", "farthest_move_of_the_struck_atom_Å": 2.21, "most_kinetic_energy_of_another_atom_eV": 28.3, "fs": 104, "steps": 102, "drift_in_energy_as_percent_of_the_kick": -0.3}, {"kick_eV": 67.5, "outcome": "damage (empty sites: 1 N; atoms between sites or sharing one: 1 N; atoms that are shifted, but keep their neighbours: 1 B)", "farthest_move_of_the_struck_atom_Å": 2.23, "most_kinetic_energy_of_another_atom_eV": 32.8, "stored_energy_eV": 9.34, "fs": 237, "steps": 166, "drift_in_energy_as_percent_of_the_kick": -0.5}, {"kick_eV": 74.0, "outcome": "damage (empty sites: 1 B and 2 N; atoms between sites or sharing one: 1 B and 2 N)", "farthest_move_of_the_struck_atom_Å": 2.26, "most_kinetic_energy_of_another_atom_eV": 37.4, "stored_energy_eV": 17.59, "fs": 298, "steps": 194, "drift_in_energy_as_percent_of_the_kick": -0.4}], "course_of_the_weakest_damaging_kick_in_r²SCAN": {"kick_eV": 67.5, "columns": ["fs", "the struck atom's distance from its site, Å", "its kinetic energy, eV", "the cell's potential energy, eV"], "rows": [[2.28, 0.77, 60.65, 6.8], [3.28, 1.1, 58.1, 9.13], [4.67, 1.54, 52.57, 14.04], [6.87, 2.12, 17.33, 42.17], [10.38, 2.2, 4.12, 32.3], [15.36, 2.1, 2.99, 33.84], [23.33, 1.96, 2.02, 45.69], [35.21, 1.4, 3.41, 46.42], [50.65, 0.19, 3.41, 36.71], [77.15, 0.23, 1.25, 33.88], [115.13, 0.41, 0.72, 29.46], [171.07, 0.3, 0.65, 26.38]], "highest_potential_energy": {"eV": 47.15, "as_percent_of_the_kick": 70, "fs": 21.6, "the_struck_atom's_distance_from_its_site_Å": 2.0}, "most_kinetic_energy_of_another_atom": {"element": "N", "eV": 32.79, "fs": 8.8}, "closest_approaches_Å": {"B–B": 1.32, "B–N": 0.8, "N–N": 1.42}, "error_of_the_PAW_files_for_two_free_atoms_that_close_as_percent_of_the_kick": {"B–B": 0.0, "B–N": 0.8, "N–N": 0.0}}, "what_it_leaves_in_r²SCAN": {"kick_eV": 67.5, "the_struck_atom_ends": "on its own site, 0.1 Å from its start", "empty_sites": [{"element": "N", "from_the_struck_atom's_site_Å": 2.88}], "atoms_out_of_place": 2, "those_atoms": [{"atom": "another N (number 47)", "moved_Å": 2.51, "nearest_site": "N", "from_that_site_Å": 1.5, "from_the_nearest_empty_site_or_its_periodic_image_Å": 2.51, "neighbours_Å": [["B", 1.41], ["B", 1.48], ["N", 1.51]]}, {"atom": "another B (number 44)", "moved_Å": 0.7, "nearest_site": "B", "from_that_site_Å": 0.7, "from_the_nearest_empty_site_or_its_periodic_image_Å": 1.93, "neighbours_Å": [["N", 1.41], ["N", 1.44], ["N", 1.46]], "note": "It keeps the neighbours that it started with."}], "atoms_that_took_a_like_atom's_site": 0, "stored_energy_eV": 9.34, "stored_as_percent_of_the_kick": 14}, "energies_by_method": {"about": "Single points in VASP, without spin, on the r²SCAN structures from the kick of 67.5 eV, each less the perfect cell's energy in the same method. They show how far the methods agree on the energies behind the threshold, and aren't thresholds themselves.", "potential_energy_of_its_highest_frame": {"r²SCAN": {"eV": 47.14}, "PBEsol": {"eV": 45.65, "percent_over_r²SCAN": -3.2}, "RPBE": {"eV": 45.96, "percent_over_r²SCAN": -2.5}, "HSE06": {"eV": 47.96, "percent_over_r²SCAN": 1.7}, "with_other_settings": {"r²SCAN on four k-points": {"eV": 47.15, "percent_over_r²SCAN": 0.0}, "r²SCAN at 900 eV, with the PAW files B_h_GW, N_h_GW": {"eV": 47.34, "percent_over_r²SCAN": 0.4}}, "the_methods_agree_on_its_sign": true}, "energy_stored_in_the_relaxed_damage": {"r²SCAN": {"eV": 9.34}, "PBEsol": {"eV": 8.78, "percent_over_r²SCAN": -6.0}, "RPBE": {"eV": 8.9, "percent_over_r²SCAN": -4.8}, "HSE06": {"eV": 9.43, "percent_over_r²SCAN": 1.0}, "with_other_settings": {"r²SCAN on four k-points": {"eV": 9.36, "percent_over_r²SCAN": 0.2}, "r²SCAN at 900 eV, with the PAW files B_h_GW, N_h_GW": {"eV": 9.38, "percent_over_r²SCAN": 0.4}}, "the_methods_agree_on_its_sign": true}, "spin": "In r²SCAN, a start from parallel moments on the atoms around the damage finds no lower state with spin."}, "projectiles_from_r²SCAN's_threshold_for_any_damage": {"about": "The least energy with which each could hand a free atom of this element 64.5 eV, in one head-on collision. These aren't a real ion's thresholds: it loses energy on its way in and pushes on several atoms at once, but in a compound can hand on more by way of another element's atom.", "ions_eV": {"H": 207.0, "He": 81.8, "B": 64.5, "F": 69.8, "Ar": 96.2, "As": 146.0, "Xe": 229.0}, "electron_keV": 254.0}, "structures": {"about": "Lengths are in Å, positions are Cartesian, and atoms are counted from 0.", "primitive_cell": {"symbols": ["B", "B", "N", "N"], "cell": [[2.4985, 0.0, 0.0], [-1.2492, 2.1637, 0.0], [0.0, 0.0, 6.4979]], "positions": [[0.0, 1.4425, 1.6245], [1.2492, 0.7212, 4.8734], [0.0, 1.4425, 4.8734], [1.2492, 0.7212, 1.6245]]}, "struck_atom_of_the_primitive_cell": 0, "supercell_in_primitive_vectors": [[0, 0, 2], [5, 4, 1], [-1, 4, 1]], "struck_atom_of_the_supercell": {"number": 0, "starts_at": [0.0, 1.442, 1.624]}, "supercell_after_the_kick_of_67.5_eV": {"symbols": ["B", "B", "N", "N", "B", "B", "N", "N", "B", "B", "N", "N", "B", "B", "N", "N", "B", "B", "N", "N", "B", "B", "N", "N", "B", "B", "N", "N", "B", "B", "N", "N", "B", "B", "N", "N", "B", "B", "N", "N", "B", "B", "N", "N", "B", "B", "N", "N", "B", "B", "N", "N", "B", "B", "N", "N", "B", "B", "N", "N", "B", "B", "N", "N", "B", "B", "N", "N", "B", "B", "N", "N", "B", "B", "N", "N", "B", "B", "N", "N", "B", "B", "N", "N", "B", "B", "N", "N", "B", "B", "N", "N", "B", "B", "N", "N", "B", "B", "N", "N", "B", "B", "N", "N", "B", "B", "N", "N", "B", "B", "N", "N", "B", "B", "N", "N", "B", "B", "N", "N", "B", "B", "N", "N", "B", "B", "N", "N", "B", "B", "N", "N", "B", "B", "N", "N", "B", "B", "N", "N", "B", "B", "N", "N", "B", "B", "N", "N", "B", "B", "N", "N", "B", "B", "N", "N", "B", "B", "N", "N", "B", "B", "N", "N", "B", "B", "N", "N", "B", "B", "N", "N", "B", "B", "N", "N", "B", "B", "N", "N", "B", "B", "N", "N", "B", "B", "N", "N", "B", "B", "N", "N"], "cell": [[0.0, 0.0, 12.9958], [7.4954, 8.6549, 6.4979], [-7.4954, 8.6549, 6.4979]], "positions": [[0.01, 1.48, 1.54], [1.25, 0.73, 4.88], [0.01, 1.45, 4.88], [1.31, 0.83, 1.58], [-0.05, 1.4, 8.11], [1.25, 0.71, 11.28], [-0.01, 1.42, 11.27], [1.21, 0.69, 8.1], [-1.28, 3.57, 8.12], [-0.05, 2.84, 11.32], [-1.25, 3.61, 11.36], [-0.03, 2.85, 8.12], [-1.31, 3.6, 14.64], [0.01, 2.89, 17.9], [-1.24, 3.61, 17.91], [-0.07, 2.9, 14.44], [-2.51, 5.74, 8.12], [-1.23, 5.07, 11.37], [-2.49, 5.78, 11.35], [-1.27, 5.02, 8.12], [-2.56, 5.76, 14.69], [-1.24, 5.05, 17.93], [-2.49, 5.77, 17.92], [-1.31, 5.05, 14.73], [-3.75, 7.92, 8.11], [-2.49, 7.22, 11.36], [-3.74, 7.94, 11.37], [-2.51, 7.19, 8.11], [-3.8, 7.92, 14.63], [-2.49, 7.21, 17.9], [-3.74, 7.93, 17.86], [-2.55, 7.2, 14.68], [-4.89, 10.23, 8.13], [-3.74, 9.38, 11.38], [-4.99, 10.11, 11.38], [-3.74, 9.37, 8.12], [-5.04, 10.07, 14.6], [-3.73, 9.36, 17.81], [-4.98, 10.07, 17.75], [-3.78, 9.36, 14.61], [1.22, 3.58, 8.11], [2.55, 2.84, 11.26], [1.25, 3.52, 11.4], [2.47, 2.86, 8.11], [0.93, 3.86, 14.04], [2.5, 2.89, 17.9], [1.25, 3.61, 17.92], [1.41, 4.17, 12.76], [-0.01, 5.73, 8.13], [1.29, 5.11, 11.63], [0.0, 5.8, 11.4], [1.23, 5.02, 8.12], [-0.07, 5.78, 14.84], [1.25, 5.05, 17.92], [0.0, 5.78, 17.94], [1.16, 5.05, 14.86], [-1.25, 7.89, 8.12], [0.0, 7.22, 11.35], [-1.25, 7.95, 11.35], [0.0, 7.18, 8.12], [-1.3, 7.93, 14.72], [0.01, 7.22, 17.94], [-1.24, 7.94, 17.92], [-0.06, 7.21, 14.82], [-2.47, 10.04, 8.12], [-1.25, 9.39, 11.36], [-2.5, 10.11, 11.38], [-1.24, 9.33, 8.11], [-2.53, 10.09, 14.61], [-1.24, 9.38, 17.89], [-2.49, 10.1, 17.84], [-1.29, 9.37, 14.66], [-3.77, 12.25, 14.6], [-2.49, 11.54, 17.8], [-3.74, 12.26, 17.75], [-2.52, 11.53, 14.6], [-3.85, 12.05, 21.16], [-2.5, 11.55, 24.39], [-3.75, 12.27, 24.4], [-2.53, 11.48, 21.12], [2.49, 5.75, 8.12], [3.75, 5.07, 11.26], [2.53, 5.8, 11.24], [3.74, 5.03, 8.1], [2.43, 5.7, 14.78], [3.75, 5.05, 17.91], [2.5, 5.78, 17.93], [3.64, 4.89, 14.71], [1.24, 7.9, 8.12], [2.51, 7.23, 11.28], [1.26, 7.95, 11.34], [2.49, 7.19, 8.11], [1.21, 7.9, 14.76], [2.5, 7.22, 17.93], [1.25, 7.94, 17.94], [2.45, 7.16, 14.77], [0.0, 10.06, 8.12], [1.25, 9.38, 11.36], [0.0, 10.11, 11.37], [1.24, 9.35, 8.11], [-0.03, 10.08, 14.66], [1.25, 9.38, 17.92], [0.01, 10.1, 17.9], [1.22, 9.35, 14.69], [-1.26, 12.26, 14.6], [0.01, 11.55, 17.87], [-1.24, 12.27, 17.83], [-0.02, 11.53, 14.63], [-1.29, 12.22, 21.12], [0.0, 11.55, 24.38], [-1.25, 12.27, 24.39], [-0.03, 11.5, 21.11], [-2.5, 14.42, 14.6], [-1.24, 13.71, 17.82], [-2.48, 14.43, 17.78], [-1.25, 13.71, 14.6], [-2.59, 14.32, 21.16], [-1.25, 13.71, 24.38], [-2.5, 14.43, 24.4], [-1.31, 13.65, 21.13], [3.74, 7.92, 8.11], [5.01, 7.22, 11.3], [3.76, 7.95, 11.29], [5.0, 7.21, 8.1], [3.7, 7.88, 14.69], [4.99, 7.21, 17.89], [3.75, 7.94, 17.91], [4.93, 7.13, 14.65], [2.49, 10.07, 8.13], [3.76, 9.39, 11.34], [2.5, 10.11, 11.36], [3.74, 9.36, 8.12], [2.47, 10.07, 14.66], [3.75, 9.38, 17.9], [2.5, 10.1, 17.91], [3.71, 9.33, 14.65], [1.23, 12.25, 14.63], [2.5, 11.55, 17.89], [1.25, 12.27, 17.87], [2.47, 11.52, 14.63], [1.21, 12.23, 21.12], [2.5, 11.55, 24.38], [1.25, 12.27, 24.39], [2.46, 11.51, 21.14], [0.0, 14.44, 14.6], [1.26, 13.71, 17.86], [0.01, 14.43, 17.84], [1.24, 13.7, 14.61], [-0.06, 14.38, 21.12], [1.25, 13.71, 24.38], [0.0, 14.43, 24.37], [1.2, 13.67, 21.12], [-1.24, 16.6, 14.6], [0.01, 15.88, 17.85], [-1.24, 16.6, 17.84], [0.02, 15.9, 14.59], [-1.31, 16.52, 21.12], [0.0, 15.87, 24.34], [-1.25, 16.58, 24.35], [-0.06, 15.82, 21.11], [4.99, 10.09, 8.13], [6.25, 9.39, 11.36], [5.0, 10.11, 11.37], [6.26, 9.39, 8.11], [4.96, 10.05, 14.62], [6.23, 9.36, 17.82], [5.0, 10.1, 17.86], [6.2, 9.32, 14.61], [3.72, 12.24, 14.62], [5.0, 11.54, 17.86], [3.75, 12.27, 17.87], [4.97, 11.5, 14.62], [3.7, 12.24, 21.17], [5.0, 11.55, 24.39], [3.75, 12.27, 24.4], [4.95, 11.53, 21.18], [2.49, 14.42, 14.61], [3.76, 13.71, 17.86], [2.5, 14.43, 17.86], [3.73, 13.69, 14.62], [2.44, 14.4, 21.13], [3.75, 13.71, 24.4], [2.5, 14.43, 24.38], [3.69, 13.69, 21.16], [1.28, 16.65, 14.59], [2.5, 15.88, 17.87], [1.25, 16.6, 17.86], [2.49, 15.88, 14.61], [1.2, 16.56, 21.1], [2.5, 15.86, 24.35], [1.25, 16.58, 24.32], [2.45, 15.84, 21.11]]}}, "run_times": ["r²SCAN+rVV10 relaxation of the crystal's own cell in VASP (4 atoms): 203 s on 16 vCPUs (Intel Xeon).", "r²SCAN relaxation in VASP (192 atoms): 272 s on 32 vCPUs (Intel Xeon).", "a leg of a r²SCAN trajectory in VASP, 16 runs (192 atoms): 246 to 3,832 s each on 32 vCPUs (AMD EPYC, Intel Xeon).", "r²SCAN relaxation after a trajectory, in VASP, 2 runs (192 atoms): 479 to 532 s each on 32 vCPUs (AMD EPYC).", "single points in VASP (r²SCAN, PBEsol, RPBE), 3 runs (192 atoms): 157 to 208 s each on 32 vCPUs (AMD EPYC).", "single point in VASP (r²SCAN), 7 runs (192 atoms): 177 to 555 s each on 32 vCPUs (AMD EPYC).", "single points in VASP (r²SCAN, HSE06), 3 runs (192 atoms): 625 to 1,135 s each on 32 vCPUs (AMD EPYC, Intel Xeon).", "r²SCAN single point in VASP, with Bader's charges by critic2 (192 atoms): 228 s on 32 vCPUs (AMD EPYC)."]}